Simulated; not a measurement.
{"formula": "K2BiSbS4", "space_group": "P2/m", "property": "effective masses", "method": {"name": "r²SCAN+rVV10 without spin–orbit coupling or phonons, as the bare bands' conductivity masses, averaged over each edge's carriers at 300 K", "program": "The DFT code and BoltzTraP2 26.3.1", "known_error": "Without spin–orbit coupling, masses in compounds of Tl, Pb, Bi, Po or At can be far off, and in our tests on two lead chalcogenides were about four times the measured ones or more."}, "notes": ["A carrier's mass is the harmonic mean over directions.", "The distance to the next band is the least at one k-point, among the states within 0.1 eV of the edge.", "Spin–orbit coupling on its heavy atoms can change the masses markedly.", "Coordinates of k are in the reciprocal axes of the conventional cell.", "The remaining notes are on the crystal's structure and ground state.", "Without spin–orbit coupling, the gap in r²SCAN+rVV10 of a compound of Pb, Bi or Po can be far wider than the real one, as it is in PbTe and Bi₂Te₃.", "With spin–orbit coupling a gap in r²SCAN+rVV10 is usually too narrow, so it needn't be nearer the real one than the gap without."], "structure": {"cell": {"a": 7.036, "b": 4.063, "c": 7.709, "beta": 107.74}, "sites": [["K", "1a", 0, 0, 0], ["K", "1e", 0.5, 0.5, 0], ["Bi", "1f", 0, 0.5, 0.5], ["Sb", "1g", 0.5, 0, 0.5], ["S", "2m", 0.2429, 0, 0.7129], ["S", "2n", 0.2683, 0.5, 0.2897]], "relaxed_in": "r²SCAN+rVV10", "starting_structure": "a calculated one from the Alexandria database"}, "values": {"electron_mass_mₑ": 0.29, "electron_masses_by_direction_mₑ": {"along b": 0.2, "along a": 0.2, "normal to the ab plane": 2.6}, "electron_density_of_states_mass_mₑ": 0.43, "effective_density_of_conduction_states_at_300_K_per_cm3": 7.1e+18, "conduction_bottom_at": "zone-boundary point k = (0, 0, 0.5)", "distance_to_the_next_conduction_band_eV": 1.13, "hole_mass_mₑ": 1.8, "hole_masses_by_direction_mₑ": {"along b": 0.99, "at 2° from a": 1.7, "at 2° from the normal to the ab plane": 27}, "hole_density_of_states_mass_mₑ": 9.4, "effective_density_of_valence_states_at_300_K_per_cm3": 7.2e+20, "valence_top_at": "near k = (0.46, 0.18, −0.41)", "distance_to_the_next_valence_band_eV": 0.37}, "ground_state": {"method": "r²SCAN+rVV10", "program": "dft", "energy_above_hull_meV_per_atom": 33, "magnetic_order": "none"}, "run_times": {"this_property": ["r²SCAN+rVV10 single point with band energies, 2 runs (8 atoms, 48 k-points): 7 s (bands at 1 k-point) and 16 s (bands at 75 k-points) on 4 vCPUs (Intel Xeon).", "r²SCAN+rVV10 single point with band energies, 4 runs (8 atoms, 48 k-points): from 7 s (bands at 254 k-points) to 15 s (bands at 320 k-points) on 16 vCPUs (Intel Xeon), summing to 46 s.", "BoltzTraP2, band interpolation and Boltzmann transport (8 atoms, 3 bands, 564 irreducible k-points): 6 s on 4 vCPUs (AMD EPYC).", "Together these used 14 vCPU-minutes."]}}